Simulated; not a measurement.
{"formula": "SrNiGe3", "space_group": "I4mm", "property": "plasma frequency and Fermi velocity", "method": {"name": "r²SCAN", "program": "The DFT code and BoltzTraP2 26.3.1", "known_error": "In our tests on 28 metals, its plasma frequencies missed the measured ones by 13% in the median and were mostly too high, most of all in the magnets Fe and FeSn, at 1.7 and 2.6 times the measured."}, "notes": ["BoltzTraP2 interpolated the bands from 1224 irreducible k-points. The sums over the Fermi surface are at 300 K, without spin–orbit coupling. The plasma frequency is Drude's, unscreened. All electrons are taken to have one mean free path λ, which isn't calculated. Correlations that make electrons heavier are left out."], "caution": "Some of these results are doubtful; see the notes after them.", "values": {"plasma_frequency_eV": 4.73, "rms_fermi_velocity_1e5_m_per_s": 6.86, "resistivity_times_mean_free_path_1e-16_ohm_m2": 16.1, "lowest_plasma_frequency_eV": 4.08, "highest_plasma_frequency_eV": 5.03, "resistivity_times_mean_free_path_along_best_axis_1e-16_ohm_m2": 14.7, "resistivity_times_mean_free_path_along_worst_axis_1e-16_ohm_m2": 19.9}, "structure": {"cell": {"a": 4.364, "c": 9.974}, "sites": [["Sr", "2a", 0, 0, 0], ["Ni", "2a", 0, 0, 0.3484], ["Ge", "2a", 0, 0, 0.586], ["Ge", "4b", 0, 0.5, 0.249]], "relaxed_in": "r²SCAN", "starting_structure": "a calculated one from the Open Quantum Materials Database"}, "ground_state": {"method": "r²SCAN", "program": "dft", "energy_above_hull_meV_per_atom": 0, "magnetic_order": "none"}, "notes_on_the_results": {"notes": ["The plasma frequency is 5.03 eV in the ab plane and 4.08 along c, with a root mean square of 4.73.", "The resistivity times λ is 14.7 × 10⁻¹⁶ Ω m² in the ab plane and 19.9 along c, with a harmonic mean of 16.1.", "A check of the slopes at some points suggests that the interpolation makes the plasma frequency about 4% too low."]}, "run_times": {"this_property": ["r²SCAN single point with band energies, 5 runs (5 atoms, 512 k-points): from 15 s (bands at 89 k-points) to 32 s (bands at 320 k-points) on 4 vCPUs, summing to 2.1 min.", "r²SCAN single point with band energies, 2 runs (5 atoms, 512 k-points): 13 s (bands at 528 k-points) and 45 s (bands at 1,224 k-points) on 16 vCPUs.", "BoltzTraP2, band interpolation and Boltzmann transport, 4 runs (5 atoms, 3 bands): from 7 s (89 irreducible k-points) to 17 s (1,224 irreducible k-points) on 4 vCPUs (AMD EPYC), summing to 41 s.", "Together these used 26 vCPU-minutes."]}}